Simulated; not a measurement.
{"formula": "BaCu3Ga", "space_group": "Imma", "property": "electric field gradients and quadrupole couplings", "method": {"name": "r²SCAN", "program": "dft", "known_error": "In our tests on 74 crystals, 83 quadrupole couplings of various elements lay typically 10% from the measured ones, and within 25% four times in five, though small ones can be far off."}, "notes": ["The gradients are for atoms at rest. Vzz is the tensor's principal value of largest size. A coupling is the size of eQVzz/h, for the isotope's tabulated quadrupole moment Q (Stone, IAEA, INDC(NDS)-0833, 2021). A site's number counts its element's sites in the structure's order."], "caution": "Some of these results are doubtful; see the notes after them.", "structure": {"cell": {"a": 5.741, "b": 9.126, "c": 7.696}, "sites": [["Ba", "4e", 0, 0.25, 0.4143], ["Cu", "4e", 0, 0.25, 0.8829], ["Cu", "8g", 0.25, 0.5659, 0.25], ["Ga", "4a", 0, 0, 0]], "relaxed_in": "r²SCAN", "starting_structure": "a calculated one from the Alexandria database"}, "values": {"sites": {"Ba": {"Vzz_1e21_V_per_m2": -5.73, "asymmetry": 0.07, "isotope": "137Ba", "quadrupole_coupling_size_MHz": 32.7, "highest_NQR_line_MHz": 16.4}, "Cu1": {"Vzz_1e21_V_per_m2": -3.04, "asymmetry": 0.17, "Vzz_axis": "along b", "isotope": "63Cu", "quadrupole_coupling_size_MHz": 16.2, "highest_NQR_line_MHz": 8.12}, "Cu2": {"Vzz_1e21_V_per_m2": -4.07, "asymmetry": 0.23, "Vzz_axis": "at 44° to its shortest bond (to Cu)", "isotope": "63Cu", "quadrupole_coupling_size_MHz": 21.7, "highest_NQR_line_MHz": 10.9}, "Ga": {"Vzz_1e21_V_per_m2": 5.25, "asymmetry": 0.6, "isotope": "69Ga", "quadrupole_coupling_size_MHz": 21.7, "highest_NQR_line_MHz": 11.5}}}, "ground_state": {"method": "r²SCAN", "program": "dft", "energy_above_hull_meV_per_atom": 67, "magnetic_order": "none"}, "notes_on_the_results": {"notes": ["By Löwdin's projections, Cu1's d orbitals hold 9.76 electrons, and dxy + dx²−y² − (dxz + dyz)/2 − dz² is +0.05, with z along the axis of Vzz; Cu2's d orbitals hold 9.77 electrons, and dxy + dx²−y² − (dxz + dyz)/2 − dz² is +0.05, with z along the axis of Vzz. These counts move charge from anions to cations, so they compare only between sites with like neighbours, and to about 0.03 electron. A positive imbalance makes Vzz more positive, but uneven p orbitals, which aren't counted, often outweigh it.", "At Ba and Ga, a coarser mesh of k-points may change the gradient by up to a quarter, or by 0.04 × 10²¹ V/m² where it is small."]}, "run_times": {"this_property": ["r²SCAN single point with electric field gradients, 2 runs (10 atoms): 17 s (1,008 k-points) and 25 s (2,025 k-points) on 16 vCPUs (AMD EPYC).", "r²SCAN single point (10 atoms, 500 k-points): 49 s on 4 vCPUs (AMD EPYC).", "Together these used 14 vCPU-minutes."]}}